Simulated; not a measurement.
{"formula": "BiTaO4", "space_group": "Pnna", "property": "the electronic and static permittivities, Born charges and optical vibrations at Γ", "method": {"name": "the dielectric response, starting from the crystal as relaxed in BLYP", "program": "our DFT code", "run_in": "BLYP", "as_run": ["Our DFT code calculated the response to a field and the vibrations at Γ by perturbation theory in BLYP, for the relaxed crystal."], "by_quantity": ["birefringence: BLYP, of the electrons alone, at long wavelengths; in size", "refractive index: BLYP, of the electrons alone, at long wavelengths"], "in_general": "Perturbation theory gives the electronic permittivity and, except in most magnets, the Born charges. Where it can't take the ground state's functional, another stands in. Harmonic vibrations give the ions' part. Against measurements, r²SCAN's electronic permittivity was typically 5% off (HSE06's 2%), at worst 31% high or 66% low, and the top frequency 3%. Across 120 crystals, r²SCAN's static permittivity was typically 4% off below 20, and 21% above. Our DFT code gives the electrons' response and force constants. A repeat uses VASP. Our own scripts take slopes where runs give only forces or Berry phases, impose symmetry and sum rules, find the modes, and apply Gonze and Lee's formulas."}, "notes": ["Our DFT code calculated the response to a field and the vibrations at Γ by perturbation theory in BLYP, for the relaxed crystal."], "values": {"electronic_permittivity": 5.57, "static_permittivity": 46.0, "refractive_index": 2.361, "birefringence": 0.066, "lowest_optical_vibration_at_Γ_in_cm⁻¹": 29, "highest_vibration_at_Γ_without_the_longitudinal_shift_in_cm⁻¹": 843, "highest_vibration_at_Γ_with_the_longitudinal_shift_in_cm⁻¹": 843}, "structure": {"cell": {"a": 5.818, "b": 12.059, "c": 5.107}, "sites": [["Bi", "4c", 0.25, 0, 0.2111], ["Ta", "4d", 0.6341, 0.25, 0.25], ["O", "8e", 0.0832, 0.0978, 0.9062], ["O", "8e", 0.1515, 0.699, 0.0049]], "relaxed_in": "BLYP", "starting_structure": "a measured one from the Crystallography Open Database"}, "notes_on_the_results": {"notes": ["Electronic permittivity ε∞, with the ions held: 5.56 along a, 5.74 along b and 5.42 along c, with a mean of 5.57. Well below the gap and above the vibrations, the mean gives a refractive index of 2.361, and the birefringence is 0.066.", "Born charges in e, as means over directions: Bi +4.28 (principal values +3.62, +4.20 and +5.00), Ta +7.40, O1 −2.83 (principal values −4.65, −2.83 and −1.02), O2 −3.01 (principal values −5.57, −2.14 and −1.30).", "Static permittivity, with the ions free and the cell held: 27.5 along a, 82.4 along b and 28.0 along c, with a mean of 46.0. Of the 40.4 that the ions add to the mean, 12.9 comes from the vibration at 93 cm⁻¹ (kinetic energy 49% O, 33% Bi and 18% Ta), 6.11 from that at 43 cm⁻¹ (83% Bi and 16% O) and 3.29 from that at 251 cm⁻¹ (52% O and 41% Ta). The polar vibrations' mean frequency, weighted by what each adds and taken over inverse squares, is 87 cm⁻¹.", "Optical vibrations at Γ, without the longitudinal shift, run from 29 to 843 cm⁻¹, and number 69. The lowest one's kinetic energy is 65% Bi, 24% Ta and 11% O, and the highest one's 99% O. With the field that a long polar wave brings, the polar vibrations reach 720 cm⁻¹ at most, so the highest frequency is still the 843 of one that isn't polar."]}, "run_times": {"this_calculation": ["Our DFT code, BLYP DFPT Γ-point phonons, permittivity and Born charges with their ground state (24 atoms, 24 k-points, 6×6×6 k-mesh for the field's response in a reduced basis): 7.1 min on 16 vCPUs (Intel Xeon)."]}}